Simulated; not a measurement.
{"formula": "Sr2Ru2GeSi", "space_group": "P4mm", "property": "electric field gradients and quadrupole couplings", "method": {"name": "r²SCAN", "program": "dft", "known_error": "In our tests on 74 crystals, 83 quadrupole couplings of various elements lay typically 10% from the measured ones, and within 25% four times in five, though small ones can be far off."}, "notes": ["The gradients are for atoms at rest. Vzz is the tensor's principal value of largest size. A coupling is the size of eQVzz/h, for the isotope's tabulated quadrupole moment Q (Stone, IAEA, INDC(NDS)-0833, 2021). A site's number counts its element's sites in the structure's order."], "caution": "Some of these results are doubtful; see the notes after them.", "structure": {"cell": {"a": 4.326, "c": 7.489}, "sites": [["Sr", "1a", 0, 0, 0], ["Sr", "1b", 0.5, 0.5, 0.3849], ["Ru", "2c", 0.5, 0, 0.6946], ["Ge", "1a", 0, 0, 0.5323], ["Si", "1b", 0.5, 0.5, 0.8329]], "relaxed_in": "r²SCAN", "starting_structure": "a calculated one from the Open Quantum Materials Database"}, "values": {"sites": {"Sr1": {"Vzz_1e21_V_per_m2": -1.57, "asymmetry": 0.0, "isotope": "87Sr", "quadrupole_coupling_size_MHz": 11.6, "highest_NQR_line_MHz": 1.93}, "Sr2": {"Vzz_1e21_V_per_m2": -2.0, "asymmetry": 0.0, "isotope": "87Sr", "quadrupole_coupling_size_MHz": 14.8, "highest_NQR_line_MHz": 2.46}, "Ru": {"Vzz_1e21_V_per_m2": 8.59, "asymmetry": 0.16, "isotope": "101Ru", "quadrupole_coupling_size_MHz": 95.5, "highest_NQR_line_MHz": 28.5}, "Ge": {"Vzz_1e21_V_per_m2": 1.97, "asymmetry": 0.0, "Vzz_axis": "along c", "isotope": "73Ge", "quadrupole_coupling_size_MHz": 9.36, "highest_NQR_line_MHz": 1.56}, "Si": {"Vzz_1e21_V_per_m2": 2.12, "asymmetry": 0.0}}}, "ground_state": {"method": "r²SCAN", "program": "dft", "energy_above_hull_meV_per_atom": 25, "magnetic_order": "none"}, "notes_on_the_results": {"notes": ["By Löwdin's projections, Ge's p orbital along the axis of Vzz holds 1.04 electrons, and the two across it 0.95 each on average. These counts move charge from anions to cations, so they compare only between sites with like neighbours, and to about 0.03 electron. In our tests an imbalance of under 0.2 electron followed the gradient poorly.", "At Sr1, Sr2, Ru and Si, a coarser mesh of k-points may change the gradient by up to a quarter, or by 0.04 × 10²¹ V/m² where it is small."]}, "run_times": {"this_property": ["r²SCAN single point with electric field gradients (6 atoms, 2,744 k-points): 16 s on 16 vCPUs (AMD EPYC).", "r²SCAN single point with electric field gradients (6 atoms, 1,440 k-points): 33 s on 4 vCPUs (AMD EPYC).", "r²SCAN single point (6 atoms, 640 k-points): 23 s on 4 vCPUs (AMD EPYC).", "Together these used 8.0 vCPU-minutes."]}}